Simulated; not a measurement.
{"formula": "Y4GeSiS2", "space_group": "I-4m2", "property": "plasma frequency and Fermi velocity", "method": {"name": "r²SCAN", "program": "The DFT code and BoltzTraP2 26.3.1", "known_error": "In our tests on 28 metals, its plasma frequencies missed the measured ones by 13% in the median and were mostly too high, most of all in the magnets Fe and FeSn, at 1.7 and 2.6 times the measured."}, "notes": ["BoltzTraP2 interpolated the bands from 5169 irreducible k-points. The sums over the Fermi surface are at 300 K, without spin–orbit coupling. The plasma frequency is Drude's, unscreened. All electrons are taken to have one mean free path λ, which isn't calculated. Correlations that make electrons heavier are left out."], "structure": {"cell": {"a": 5.714, "c": 11.461}, "sites": [["Y", "4e", 0, 0, 0.2506], ["Y", "4f", 0, 0.5, 0.4996], ["Ge", "2a", 0, 0, 0], ["Si", "2c", 0, 0.5, 0.25], ["S", "2b", 0, 0, 0.5], ["S", "2d", 0, 0.5, 0.75]], "relaxed_in": "r²SCAN", "starting_structure": "a calculated one from the Alexandria database"}, "values": {"plasma_frequency_eV": 1.99, "rms_fermi_velocity_1e5_m_per_s": 5.01, "resistivity_times_mean_free_path_1e-16_ohm_m2": 65.1, "lowest_plasma_frequency_eV": 1.97, "highest_plasma_frequency_eV": 2.03, "resistivity_times_mean_free_path_along_best_axis_1e-16_ohm_m2": 61.9, "resistivity_times_mean_free_path_along_worst_axis_1e-16_ohm_m2": 66.9}, "ground_state": {"method": "r²SCAN", "program": "dft", "energy_above_hull_meV_per_atom": 10, "magnetic_order": "none"}, "notes_on_the_results": {"notes": ["The plasma frequency is 1.97 eV in the ab plane and 2.03 along c, with a root mean square of 1.99. On their own k-mesh, these sums have 0.14 states per eV and atom at the Fermi level.", "The resistivity times λ is 66.9 × 10⁻¹⁶ Ω m² in the ab plane and 61.9 along c, with a harmonic mean of 65.1."]}, "run_times": {"this_property": ["r²SCAN single point with band energies, 2 runs (8 atoms, 245 k-points): 15 s (bands at 46 k-points) and 20 s (bands at 105 k-points) on 4 vCPUs (AMD EPYC).", "r²SCAN single point with band energies, 11 runs (8 atoms, 245 k-points): from 13 s (bands at 278 k-points) to 44 s (bands at 1,723 k-points) on 16 vCPUs (AMD EPYC), summing to 4.7 min.", "BoltzTraP2, band interpolation and Boltzmann transport, 5 runs (8 atoms, 5 bands): from 4 s (46 irreducible k-points) to 25 s (1,881 irreducible k-points) on 4 vCPUs (AMD EPYC), summing to 43 s.", "BoltzTraP2, band interpolation and Boltzmann transport (8 atoms, 5 bands, 5,169 irreducible k-points): 2.6 min on 32 vCPUs (AMD EPYC).", "Together these used 2.7 vCPU-hours."]}}